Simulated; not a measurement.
{"formula": "CeB6", "space_group": "Pm-3m", "property": "the elastic constants, and the bulk, shear and Young's moduli", "method": {"name": "small strains, starting from the crystal as relaxed in r²SCAN+D3", "program": "our DFT code", "run_in": "r²SCAN+D3", "as_run": ["Our DFT code strained the relaxed crystal, in r²SCAN+D3."], "in_general": "The cell is strained slightly along each independent direction, its atoms are relaxed, and the elastic constants are read from the stresses, in the ground state's own method and magnetic order. The moduli are Hill's means for a dense polycrystal at 0 K. They say how a perfect crystal gives at first, and nothing of when it yields or breaks. Our DFT code, VASP or ABINIT gives the forces and stresses, and our own scripts fit the constants to them. Outside our DFT code they also relax the atoms, and they correct VASP's stress for its cutoff."}, "notes": ["Our DFT code strained the relaxed crystal, in r²SCAN+D3."], "caution": "Some of these results are doubtful; see the notes after them.", "structure": {"cell": {"a": 4.112}, "sites": [["Ce", "1a", 0, 0, 0], ["B", "6f", 0.1991, 0.5, 0.5]], "relaxed_in": "r²SCAN+D3", "starting_structure": "a measured one from the Crystallography Open Database"}, "values": {"bulk_modulus_in_GPa": null, "shear_modulus_in_GPa": null, "Young's_modulus_in_GPa": null}, "notes_on_the_results": {"notes": ["Stiffness: no reliable result. The energy jumps in a strained cell, as it does where the electrons end in another state, so the stresses give no reliable elastic constants.", "A linear fit to the stresses all the same gives, in GPa, C₁₁ = 504, C₁₂ = 12.6, C₄₄ = 93.1 (atoms relaxed under strains of about 2%, averaged over magnetic domains). Hill's mean of those gives a bulk modulus of 176 GPa and a shear modulus of 139 GPa. These numbers may be far off, and don't count as results."]}, "run_times": {"this_calculation": ["Our DFT code, r²SCAN+D3 relaxation in a fixed cell for the elastic constants, with its SCF unconverged (14 atoms, 2,448 k-points, spin-polarised): 8.8 min on 16 vCPUs (Intel Xeon).", "Our DFT code, r²SCAN+D3 relaxation in a fixed cell for the elastic constants, 5 runs (14 atoms, 2,448 k-points, spin-polarised): from 1.8 min (3 steps) to 26 min (5 steps) on 16 vCPUs, summing to 47 min.", "Together these used 15 vCPU-hours."]}}